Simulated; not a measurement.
{"formula": "RhAu3Sn6", "space_group": "P2_1/c", "property": "electric field gradients and quadrupole couplings", "method": {"name": "r²SCAN", "program": "dft", "known_error": "These runs use's own PAW data, which differ from the ground state's."}, "notes": ["The gradients are for atoms at rest. Vzz is the tensor's principal value of largest size. A coupling is the size of eQVzz/h, for the isotope's tabulated quadrupole moment Q (Stone, IAEA, INDC(NDS)-0833, 2021). A site's number counts its element's sites in the structure's order.", "Spin–orbit coupling is left out, which can move the gradients at and beside Au and Sn. In our tests it moved some heavy elements' by next to nothing, and Bi's in Bi₂Se₃ by over half."], "caution": "Some of these results are doubtful; see the notes after them.", "structure": {"cell": {"a": 7.047, "b": 6.653, "c": 11.754, "beta": 123.97}, "sites": [["Rh", "2a", 0, 0, 0], ["Au", "2d", 0.5, 0, 0.5], ["Au", "4e", 0.189, 0.1776, 0.7091], ["Sn", "4e", 0.0828, 0.1633, 0.415], ["Sn", "4e", 0.2577, 0.6229, 0.4086], ["Sn", "4e", 0.3973, 0.5518, 0.7376]], "relaxed_in": "r²SCAN", "starting_structure": "a calculated one from the Alexandria database"}, "values": {"sites": {"Rh": {"Vzz_1e21_V_per_m2": 1.83, "asymmetry": 0.54}, "Au1": {"Vzz_1e21_V_per_m2": 13.8, "asymmetry": 0.47, "Vzz_axis": "at 80° to its shortest bond (to Sn)", "isotope": "197Au", "quadrupole_coupling_size_MHz": 183, "highest_NQR_line_MHz": 94.7}, "Au2": {"Vzz_1e21_V_per_m2": 13.4, "asymmetry": 0.61, "Vzz_axis": "at 80° to its shortest bond (to Sn)", "isotope": "197Au", "quadrupole_coupling_size_MHz": 177, "highest_NQR_line_MHz": 93.9}, "Sn1": {"Vzz_1e21_V_per_m2": -19.8, "asymmetry": 0.47}, "Sn2": {"Vzz_1e21_V_per_m2": -13.3, "asymmetry": 0.25}, "Sn3": {"Vzz_1e21_V_per_m2": 20.8, "asymmetry": 0.81}}}, "ground_state": {"method": "r²SCAN", "program": "dft", "energy_above_hull_meV_per_atom": 56, "magnetic_order": "none"}, "notes_on_the_results": {"notes": ["By Löwdin's projections in the DFT code, Au1's d orbitals hold 9.59 electrons, and dxy + dx²−y² − (dxz + dyz)/2 − dz² is −0.05, with z along the axis of Vzz; Au2's d orbitals hold 9.61 electrons, and dxy + dx²−y² − (dxz + dyz)/2 − dz² is −0.05, with z along the axis of Vzz. These counts move charge from anions to cations, so they compare only between sites with like neighbours, and to about 0.03 electron. A positive imbalance makes Vzz more positive, but uneven p orbitals, which aren't counted, often outweigh it.", "The gradient at Au1 and Au2 is less sure than the known error says. Those of linear gold(I) were 11 to 38% too small, and those of square-planar gold(III) up to 1.9 mm/s off, most of all where the measured one is near zero.", "At Rh, Sn1, Sn2 and Sn3, a coarser mesh of k-points may change the gradient by up to a quarter, or by 0.04 × 10²¹ V/m² where it is small.", "Where the asymmetry is near 1, Vzz's sign and axis say little."]}, "run_times": {"this_property": ["r²SCAN single point with electric field gradients (20 atoms, 420 k-points): 46 s on 16 vCPUs (Intel Xeon).", "r²SCAN single point with electric field gradients on a coarser k-mesh as a check (20 atoms, 200 k-points): 2.3 min on 4 vCPUs (Intel Xeon).", "r²SCAN single point (20 atoms, 200 k-points): 65 s on 16 vCPUs (Intel Xeon).", "Together these used 39 vCPU-minutes."]}}